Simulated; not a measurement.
{"property": "how strain changes a hop's barrier", "host": "quartz-type GeO2", "formula": "GeO2", "defect": "an interstitial S", "symbol": "S_i", "method": "Plane-wave PAW DFT, in a supercell of 126 sites with one k-point away from Γ, Gaussian smearing of 0.01 eV and no symmetry, at 0 K and without vibrations, dispersion or spin–orbit coupling. The starts are the lowest form and the highest saddle of the lowest path for long-range travel that a search with elastic bands had found in r²SCAN, without strain and with an older build. r²SCAN relaxed the atoms to 0.005 eV/Å without strain, and to 0.01 at each strain of the series. The saddle, to twice those forces, came from a minimum-mode search that tested its curvature and order once but not its ends, and was mostly followed by relaxations across that mode and our own Newton steps along it. HSE06 and PBEsol each moved the atoms again, without strain. Each method has its own lattice and elastic constants, and its cutoff's middle is 570 eV in r²SCAN, 510 eV in HSE06 and 510 eV in PBEsol. Each relaxed cell was searched for lower electronic states. A strained one starts from the unstrained structure and magnetic order, so another form may come lower under strain. Dipoles come from the stress less the perfect supercell's, averaged over the defect's own symmetry. Charged formation energies have Kumagai and Oba's correction, with r²SCAN's static permittivity and its slope in the strain. Their dipoles take the band edge's own slope, in place of the program's estimated offset. A barrier is a plain difference of energies.", "known_error": "This kind missed its check against measurements. The main methods missed five measured migration volumes, all small, by 93% of their mean size on average. Only one was in a host with a gap, germanium, where r²SCAN has the right sign but over twice the size. No saddle's anisotropy was checked. A migration volume can depend on the supercell's size, mostly in oxides and Ge. In r²SCAN a larger supercell changed 13 of 77 migration volumes by over 10% and 0.5 Å³, with a median of 19% among those. Ten of them were among the 32 in oxides, and two among the five in Ge.", "definitions": "Strain and stress are positive in tension. The conventional cell's a lies along x and its b in the plane of x and y, and tensors are listed as xx, yy, zz, yz, xz and xy. The elastic dipole is minus the formation energy's slope in the strain, with the atoms' chemical potentials fixed. The relaxation volume is that energy's slope in the pressure, where 1 Å³ is 6.24 meV/GPa. It's the crystal's change of volume at a fixed number of sites. An atom's listed neighbours are only its nearest, and may leave out bonds that are over about a tenth longer. A charged defect's values depend on where its electrons go, and have the Fermi level tied to the valence band's top unless they name the conduction band. Where a strain splits either edge, dipoles and slopes take its mean. The barrier is the saddle's energy over the lowest form's, which needn't lie beside it, and leaves out the defect's formation. The migration dipole is the saddle's less the mean over the lowest form's orientations, and a positive migration volume means that pressure raises the barrier. Under biaxial strain the crystal is a film on the named plane with a free face, and under uniaxial stress a bar along the named direction with free sides, both by linear elasticity. Slopes are for the printed orientation under each equivalent plane or direction. The series takes at each sign the one that lowers the energy most, as if the defect could turn, and does so for the form and the saddle separately, so it gives the easiest copy of this hop, which needn't be enough for long-range travel. The barrier's slopes hold only while a strain splits the lowest form's orientations by less than kT.", "notes": ["Another saddle on the path lay within 0.15 eV of this one, and could become the highest under strain.", "Another path's top lay within 0.15 eV of this saddle, and could come lower under strain.", "This charge needn't be the stable one at a given Fermi level."], "host_crystal": {"space_group": "P3_121", "a_b_c_Å": {"r²SCAN": [4.987, 4.987, 5.675], "HSE06": [5.066, 5.066, 5.698], "PBEsol": [4.989, 4.989, 5.691]}, "volume_per_atom_Å3": {"r²SCAN": 13.58, "HSE06": 14.07, "PBEsol": 13.63}, "bulk_modulus_GPa": {"r²SCAN": 40, "HSE06": 37, "PBEsol": 36}, "elastic_constants_in_r²SCAN_GPa": {"C11": 62, "C12": 24, "C13": 25, "C33": 111, "C44": 34, "C66": 19}, "band_gap_eV": {"r²SCAN": 4.22, "HSE06": 5.51, "PBEsol": 3.38}, "gap_under_pressure_meV_per_GPa": {"r²SCAN": 41.7, "HSE06": 56.0, "PBEsol": 31.1}}, "lowest_form": {"charge": 2, "net_spin_μB": 0, "structure_in_r²SCAN": {"point_group_within_0.1_Å": "1", "in_words": "One S lies between the sites, with 2 O at 1.58 Å. One Ge lies between the sites, with 3 O at 1.72 Å and 1 O at 1.93 Å. One O lies between the sites, with 1 S at 1.58 Å and 1 Ge at 1.84 Å. A site of Ge, which in the perfect crystal has 4 neighbours at a mean 1.75 Å, is empty, with 3 O at 1.77 to 1.92 Å from its middle. A site of O, which in the perfect crystal has 2 neighbours at a mean 1.75 Å, is empty, with 1 Ge at 2.13 Å from its middle. In all, the count of empty sites is 2, and that of guests and atoms off their own sites 4. The host's other largest moves are Ge by 0.70 Å, O by 0.61 Å, O by 0.53 Å and O by 0.51 Å.", "nearest_atoms_Å": ["O 1.94 -0.59 -0.68", "S 0.60 -0.31 -1.48", "Ge -0.82 -0.99 2.02", "O -0.10 0.85 -0.67", "O -1.20 -1.79 0.55", "O -1.67 0.42 2.53", "O 0.86 -0.62 1.98", "Ge 0.46 2.58 -0.92", "O -1.30 -2.31 3.34", "Ge 1.67 0.91 -3.17", "O 1.46 2.45 -2.35", "O 0.90 0.06 -4.48"]}, "Bader_charges_and_volumes_in_r²SCAN": "S +1.48 e and 14.9 Å³; Ge +2.52 e and 8.0 Å³; O -1.26 e and 15.2 Å³; the perfect host's Ge +2.56 e and 7.6 Å³; the perfect host's O -1.28 e and 16.6 Å³", "elastic_dipole_eV": {"r²SCAN": [5.4, 1.9, 10.0, 0.9, 4.2, 2.0], "HSE06": [4.3, 0.8, 8.6, 0.1, 4.1, 1.9], "PBEsol": [4.7, 1.6, 8.2, 2.6, 3.0, 1.5]}, "relaxation_volume_Å3": {"r²SCAN": 18.9, "HSE06": 16.0, "PBEsol": 17.7}, "relaxation_volume_with_the_Fermi_level_at_the_conduction_band_Å3": {"r²SCAN": 32.3, "HSE06": 34.0, "PBEsol": 27.7}}, "saddle": {"charge": 2, "net_spin_μB": 0, "structure_in_r²SCAN": {"point_group_within_0.1_Å": "1", "in_words": "One S lies between the sites, with 1 O at 1.57 Å. One Ge lies between the sites, with 4 O at 1.72 to 1.88 Å. A site of Ge, which in the perfect crystal has 4 neighbours at a mean 1.75 Å, is empty, with 1 O at 1.66 Å and 3 O at 1.84 to 1.89 Å from its middle. The host's other largest moves are O by 0.52 Å, O by 0.38 Å and O by 0.35 Å.", "nearest_atoms_Å": ["S 0.17 -0.01 1.75", "Ge -0.47 -0.24 -1.37", "O 1.47 0.57 1.07", "O -0.73 -0.90 0.26", "O 1.16 -0.33 -1.90", "O -0.93 1.40 -1.17", "O -1.38 -1.37 -2.57", "O -1.48 2.30 1.96", "O 1.13 -2.83 2.24"]}, "Bader_charges_and_volumes_in_r²SCAN": "S +1.11 e and 14.6 Å³; Ge +2.49 e and 8.1 Å³", "elastic_dipole_eV": {"r²SCAN": [1.2, 4.3, 5.4, -4.9, 1.4, -1.5], "HSE06": [0.0, 3.1, 3.7, -3.4, 1.3, -1.5], "PBEsol": [1.4, 3.5, 5.2, -5.0, 1.3, -1.5]}, "relaxation_volume_Å3": {"r²SCAN": 12.9, "HSE06": 8.5, "PBEsol": 12.9}, "relaxation_volume_with_the_Fermi_level_at_the_conduction_band_Å3": {"r²SCAN": 26.3, "HSE06": 26.5, "PBEsol": 22.9}}, "hop": {"largest_moves_between_its_ends": "S by (-0.6, -0.4, -1.2) Å", "barrier_eV": {"r²SCAN": 1.13, "HSE06": 1.25, "PBEsol": 1.0}, "migration_dipole_eV": {"r²SCAN": [-2.4, 0.7, -4.6, -4.9, 1.4, -1.5], "HSE06": [-2.6, 0.6, -4.9, -3.4, 1.3, -1.5], "PBEsol": [-1.8, 0.3, -3.1, -5.0, 1.3, -1.5]}, "migration_volume_Å3": {"r²SCAN": -6.1, "HSE06": -7.6, "PBEsol": -5.1}, "slopes_of_the_barrier": {"meV_per_%_of_biaxial_strain": {"(0 0 1)": {"r²SCAN": -3, "HSE06": -2, "PBEsol": 1}}, "meV_per_%_of_strain_under_uniaxial_stress": {"[1 0 0]": {"r²SCAN": 20, "HSE06": 23, "PBEsol": 14}, "[1 1 0]": {"r²SCAN": 6, "HSE06": 3, "PBEsol": 11}, "[0 1 0]": {"r²SCAN": -29, "HSE06": -27, "PBEsol": -24}}}, "classical_rates_with_an_assumed_prefactor_of_1e13_per_s": {"at_400_°C": {"log10_of_hops_per_s": {"r²SCAN": 4.5, "HSE06": 3.6, "PBEsol": 5.5}, "factor_at_1_GPa_of_pressure": {"r²SCAN": 1.9, "HSE06": 2.3, "PBEsol": 1.7}, "range_of_the_methods_in_decades": 1.8}}}, "agreement_of_the_methods": "Each of the defect's volumes and slopes has 3 methods. Of the 8 that aren't close to zero, they agree on every sign, and their range is a median 25% of the largest size.", "series_in_r²SCAN": {"hydrostatic_pressure": {"volume_change_%": [-1.5, 0.0, 1.5], "pressure_GPa": [0.62, 0.0, -0.58], "lowest_form": {"mean_distance_from_S_to_its_2_nearest_O_Å": [1.579, 1.579, 1.579]}, "saddle": {"mean_distance_from_S_to_its_1_nearest_O_Å": [1.568, 1.568, 1.568]}, "barrier_eV": [1.107, 1.129, 1.153]}, "biaxial_strain_on_(0 0 1)": {"strain_%": [-2.0, -1.0, 0.0, 1.0, 2.0], "stress_GPa": [-1.6, -0.77, 0.0, 0.72, 1.4], "volume_change_per_unit_strain": 1.54, "lowest_form": {"mean_distance_from_S_to_its_2_nearest_O_Å": [1.577, 1.578, 1.579, 1.58, 1.581]}, "saddle": {"mean_distance_from_S_to_its_1_nearest_O_Å": [1.563, 1.565, 1.568, 1.57, 1.573]}, "barrier_eV": [1.149, 1.136, 1.129, 1.129, 1.133]}, "uniaxial_stress_along_[1 0 0]_unless_another_is_named": {"strain_%": [-1.0, 0.0, 1.0], "stress_GPa": [-0.51, 0.0, 0.51], "volume_change_per_unit_strain": 0.52, "lowest_form": {"direction": ["[0 1 0]", null, "[1 0 0]"], "mean_distance_from_S_to_its_2_nearest_O_Å": [1.579, 1.579, 1.58]}, "saddle": {"direction": ["[1 0 0]", null, "[0 1 0]"], "mean_distance_from_S_to_its_1_nearest_O_Å": [1.568, 1.568, 1.567]}, "barrier_eV": [1.143, 1.129, 1.125]}}, "run_times": ["r²SCAN relaxation and search for lower states of the perfect supercell, in the DFT code (126 atoms): 163 s on 8 vCPUs (AMD EPYC).", "r²SCAN relaxation and search for lower states, in the DFT code (127 atoms): 184 s on 8 vCPUs (AMD EPYC 9755).", "r²SCAN relaxations and searches for lower states under strain of the perfect supercell, in the DFT code, 4 runs (126 atoms): 282 to 510 s each on 8 vCPUs (AMD EPYC).", "r²SCAN relaxations and searches for lower states under strain, in the DFT code (127 atoms): 1,437 s on 8 vCPUs (AMD EPYC 9755).", "r²SCAN saddle search and search for lower states, in the DFT code (127 atoms): 767 s on 8 vCPUs (AMD EPYC 9755).", "r²SCAN saddle searches and searches for lower states under strain, in the DFT code (127 atoms): 1,517 s on 8 vCPUs (AMD EPYC 9755).", "HSE06 relaxation and search for lower states of the perfect supercell, in the DFT code (126 atoms): 28 s on one H200.", "HSE06 relaxation and search for lower states, in the DFT code (127 atoms): 26 s on one H100.", "HSE06 saddle search and search for lower states, in the DFT code (127 atoms): 88 s on one H100.", "PBEsol relaxation and search for lower states of the perfect supercell, in the DFT code (126 atoms): 83 s on 8 vCPUs (AMD EPYC).", "PBEsol relaxation and search for lower states, in the DFT code (127 atoms): 132 s on 8 vCPUs (AMD EPYC 9755).", "PBEsol saddle search and search for lower states, in the DFT code (127 atoms): 142 s on 8 vCPUs (AMD EPYC 9755)."]}